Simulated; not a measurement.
{"formula": "C3H6MnN4O4", "space_group": "Pca2_1", "property": "band gap and magnetic moments under pressure", "method": {"name": "r²SCAN+rVV10, from cells of slightly less and more volume with the shape and atoms relaxed, at 0 K", "program": "dft", "known_error": "In our tests of r²SCAN on nine mostly stiff crystals without moments, the gap's dE/d ln V was on average 1.0 eV from the measured one and its dE/dP 7 meV per GPa, though a soft crystal's error per GPa can be many times that, and those tests say nothing of a magnet's slopes."}, "notes": ["Its molecules, chains or layers are only weakly bound to one another, so the modulus, and any slope per GPa, is rough.", "The remaining notes are on the crystal's structure and ground state.", "Without a U, the gap in r²SCAN+rVV10 of a compound with moments on an open d shell can be several times too narrow.", "r²SCAN+rVV10 can choose the wrong magnetic order, or give one to a crystal that really has none."], "caution": "Some of these results are doubtful; see the notes after them.", "values": {"gap_slope_with_pressure_meV_per_GPa": -109, "gap_slope_with_log_volume_eV": 3.72, "least_direct_gap_slope_with_log_volume_eV": 3.8, "log_moment_slope_with_log_volume": 0.02, "hydrostatic_bulk_modulus_GPa": 34.2}, "structure": {"cell": {"a": 9.741, "b": 8.371, "c": 8.108}, "sites": [["Mn", "4a", 0.0617, 0.2474, 0], ["C", "4a", 0.1849, 0.9913, 0.4661], ["C", "4a", 0.2477, 0.7021, 0.423], ["C", "4a", 0.2496, 0.8667, 0.855], ["O", "4a", 0.0442, 0.2464, 0.7287], ["O", "4a", 0.0657, 0.9675, 0.5217], ["O", "4a", 0.0718, 0.2669, 0.2626], ["O", "4a", 0.2506, 0.1179, 0.4949], ["N", "4a", 0.1413, 0.632, 0.4984], ["N", "4a", 0.1465, 0.6021, 0.9146], ["N", "4a", 0.1836, 0.4852, 0.5371], ["N", "4a", 0.1899, 0.468, 0.986], ["H", "4a", 0.0018, 0.3299, 0.3241], ["H", "4a", 0.0546, 0.1497, 0.6622], ["H", "4a", 0.0903, 0.3306, 0.6645], ["H", "4a", 0.1486, 0.2498, 0.3362], ["H", "4a", 0.1442, 0.8998, 0.8265], ["H", "4a", 0.1907, 0.8682, 0.2403]], "relaxed_in": "r²SCAN+rVV10", "starting_structure": "a measured one from the Crystallography Open Database"}, "ground_state": {"method": "r²SCAN+rVV10", "program": "dft", "energy_above_hull_meV_per_atom": 175, "band_gap_eV": 2.84, "magnetic_order": "antiferromagnetic"}, "notes_on_the_results": {"notes": ["With 2% less and more volume (steps of 0.02 in ln V), and the shape and atoms relaxed, in the same magnetic order, the pressure changes by +0.72 and −0.64 GPa, which is a bulk modulus of 34.2 GPa. Each 1% of volume changes a by 0.07%, b by 0.08% and c by 0.85%.", "The r²SCAN+rVV10 gap changes by −76 meV when squeezed and by +73 meV when stretched, so dE/d ln V is 3.72 eV and dE/dP is −108.6 meV per GPa.", "The least direct gap changes by −78 meV when squeezed and by +74 meV when stretched, so its dE/d ln V is 3.80 eV and its dE/dP is −110.9 meV per GPa.", "The integral of the spin density's size, which is 0.27 μB per atom, changes by −0.03% when squeezed and by +0.03% when stretched, so d ln m/d ln V is 0.02.", "Its elastic constants didn't settle whether the structure is mechanically stable, and these results are for it with its symmetry kept.", "The remaining notes are on the crystal's structure and ground state.", "In rougher runs, whose k-points may differ, another magnetic order lies only 2.5 meV per Mn above the one that is given, and has a gap in r²SCAN+rVV10 that is about 0.3 eV narrower."]}, "run_times": {"this_property": ["r²SCAN+rVV10 relaxation in a fixed cell, 6 runs (72 atoms, 72 k-points, spin-polarised): from 2.9 min (4 steps) to 9.8 min (9 steps) on 16 vCPUs, summing to 30 min.", "r²SCAN+rVV10 single point with band energies, 3 runs (72 atoms, 72 k-points, bands at 51 k-points, spin-polarised): 2.1 to 3.6 min each on 16 vCPUs, summing to 8.9 min.", "Together these used 10 vCPU-hours."]}}